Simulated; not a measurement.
{"formula": "ScAl3N4", "space_group": "Cm", "property": "point defect", "of": {"defect": "Sc on Al's site", "site": ["Al", "2a", 0.7479, 0, 0.4151]}, "method": {"name": "HSE06 supercell at one k-point, with the atoms held where r²SCAN left them after a search in PBEsol, and corrected for its size", "program": "VASP 6.6.1, with our DFT code for the band gap and the permittivities, and pydefect 0.10.1 for the correction", "known_error": "This sort of defect wasn't checked systematically, but donors' levels deeper than 0.1 eV were 0.3 eV from measured ones on average, and anion vacancies' 0.5 eV."}, "notes": ["Where Sc has a partly filled d or f shell, its levels are less sure, since its structures and spins are r²SCAN's, and a hybrid too can misplace such a shell.", "An electron that might trap itself beside it wasn't sought. Only the nearest neighbours are listed, so longer bonds may be left out.", "The remaining notes are on the crystal's structure and ground state.", "The gap in r²SCAN is typically 20 to 30% too narrow, by our tests."], "caution": "Some of these results are doubtful; see the notes after them.", "structure": {"cell": {"a": 11.564, "b": 3.205, "c": 5.596, "beta": 118.94}, "sites": [["Sc", "2a", 0, 0, 0], ["Al", "2a", 0.2402, 0, 0.8994], ["Al", "2a", 0.4946, 0, 0.4882], ["Al", "2a", 0.7479, 0, 0.4151], ["N", "2a", 0.052, 0, 0.6956], ["N", "2a", 0.3007, 0, 0.2941], ["N", "2a", 0.5628, 0, 0.2479], ["N", "2a", 0.7946, 0, 0.7943]], "relaxed_in": "r²SCAN", "starting_structure": "an ordered model of a disordered alloy, made by putting other elements into a structure from the Materials Project or the Crystallography Open Database and relaxing it with the learned potential PET-OMat"}, "values": {"host_band_gap_eV": 5.03, "stable_charges": null, "transition_levels": [{"charges": "+1/0", "above_valence_band_eV": null, "below_conduction_band_eV": null}, {"charges": "0/-1", "above_valence_band_eV": 4.99, "below_conduction_band_eV": 0.04}]}, "ground_state": {"method": "r²SCAN", "program": "our DFT code", "energy_above_hull_meV_per_atom": 157, "magnetic_order": "none"}, "notes_on_the_results": {"notes": ["Charges from +2 to −4 were calculated, in a supercell of 72 atoms whose images lie 9.6 Å apart. There, at one mean-value k-point, away from Γ, VASP relaxed 28 defect structures with PBEsol, and then, with r²SCAN, the best at each charge that the defect held. A relaxation stops, often at its first step in the second functional, once it is predicted to gain under 4 meV more in the first or 8 meV in the second, and that gain is counted. One that runs out of steps may have up to 50 meV left. The size correction (after Kumagai and Oba) uses a static permittivity of 9.0 to 10.9 by axis. Of three sites it is on the one that is lowest at a charge of 0, by 0.01 and 0.14 eV in PBEsol. Its other charges were started only there, and on another site its levels may differ.", "VASP then ran HSE06 on three of the defect's structures and on the perfect cell, with the atoms held. Those are the states that were stable in r²SCAN or might become so, and the hybrid hasn't tested any other charge. The valence-band top is the perfect cell's highest level, moved by r²SCAN's step from its k-point to the true top, and the gap of 5.0 eV is HSE06's by our DFT code.", "The study in r²SCAN has these doubts. A hole traps itself beside it by 0.28 eV, and in the perfect crystal by perhaps 0.29 eV, so the defect hardly binds it, and the energy and levels at a charge of +1 aren't counted. The hybrid ran only on its structures, so a level beside a charge of +1 isn't settled here either.", "As the Fermi level rises through the gap, the defect's charge seems to go from +1 to 0, then −1. (+1/0) isn't settled, and came out 0.11 eV above the valence-band top and 4.91 eV below the conduction-band bottom. (0/−1) lies 4.99 eV above the valence-band top and 0.04 eV below the conduction-band bottom.", "Counting from the valence-band top, the study from r²SCAN's energies, in the same gap, has (+1/0) at 0.29 eV; (0/−1) at 4.95 eV. That study's energy at a charge of +1 isn't plain r²SCAN's, whose self-interaction tends to spread a carrier. The trapped hole's energy is taken from its orbital, as calculated in the same structure without that carrier. Not all of that study's levels are settled.", "At a charge of 0, it has 4 N at 2.06 to 2.10 Å, where Al had 4 N at 1.88 to 1.95 Å. At a charge of −1, with one unpaired electron and 72% of the atoms' spin on three Sc, it has 4 N at 2.10 to 2.15 Å, where Al had 4 N at 1.88 to 1.95 Å. At a charge of +1, with one unpaired electron and 53% of the atoms' spin on one N, it has 4 N at 2.08 Å, where Al had 4 N at 1.88 to 1.95 Å.", "The level (0/−1) lies so near the conduction-band bottom that the charge −1 may not be stable. In the study in r²SCAN, the last electron at a charge of −1 is bound hardly more deeply, if at all, than one that traps itself in the perfect crystal, which gains 0.18 eV with its self-interaction avoided. So it may belong or pass to the host, and that charge may not be stable. HSE06 often makes so wide a gap too narrow, by a few tenths of an eV or, in the widest, by over 2 eV, so levels may lie further from one edge or both than is given, and one just inside the true gap may be missed."]}, "run_times": {"this_property": ["Our DFT code, r²SCAN single point (8 atoms, 96 k-points): 5 s on 4 vCPUs (AMD EPYC).", "Our DFT code, HSE06 single point with band energies (8 atoms, 72 k-points, bands at 6 k-points): 33 s on 16 vCPUs (AMD EPYC).", "Our DFT code, r²SCAN single point with band energies (8 atoms, 225 k-points, bands at 4 k-points): 9 s on 4 vCPUs (AMD EPYC).", "Our DFT code, r²SCAN DFPT Γ-point phonons, permittivity and Born charges with their ground state (8 atoms, 96 k-points, further k-points of its own for the field's response): 12 s on 16 vCPUs (AMD EPYC).", "pydefect, finite-size charge corrections, 36 runs: 2 to 4 s each on 4 vCPUs, summing to 84 s.", "Its runs, timed or not, include those on the perfect crystal, and the semilocal search for the defect's structures."]}}